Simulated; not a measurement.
{"formula": "Cr2Ni5Rh2", "space_group": "P-1", "property": "plasma frequency and Fermi velocity", "method": {"name": "r²SCAN", "program": "The DFT code and BoltzTraP2 26.3.1", "known_error": "In our tests on 28 metals, its plasma frequencies missed the measured ones by 13% in the median and were mostly too high, most of all in the magnets Fe and FeSn, at 1.7 and 2.6 times the measured."}, "notes": ["BoltzTraP2 interpolated the bands from 11594 irreducible k-points. The sums over the Fermi surface are at 300 K, without spin–orbit coupling. The plasma frequency is Drude's, unscreened. All electrons are taken to have one mean free path λ, which isn't calculated. Correlations that make electrons heavier are left out.", "These are the figures of the magnetic order that is given, and can change much with that order.", "The remaining notes are on the crystal's structure and ground state.", "r²SCAN puts the magnetic metals Cr, Fe and Co too low in energy beside many of their compounds, so one that has been made can seem unstable, most of all where that element is among its competing phases.", "r²SCAN can give a metal moments that are too large, or that the real one lacks, and can choose the wrong order."], "caution": "The crystal's structure or ground state is in some doubt; see the notes after the results.", "values": {"plasma_frequency_eV": 2.51, "rms_fermi_velocity_1e5_m_per_s": 1.51, "resistivity_times_mean_free_path_1e-16_ohm_m2": 13.3, "lowest_plasma_frequency_eV": 2.25, "highest_plasma_frequency_eV": 2.68, "resistivity_times_mean_free_path_along_best_axis_1e-16_ohm_m2": 11.9, "resistivity_times_mean_free_path_along_worst_axis_1e-16_ohm_m2": 15.7, "spin_polarisation_of_current_percent": 7}, "structure": {"cell": {"a": 4.427, "b": 4.439, "c": 5.706, "alpha": 75.27, "beta": 82.67, "gamma": 80.73}, "sites": [["Cr", "2i", 0.1116, 0.5593, 0.7782], ["Ni", "1a", 0, 0, 0], ["Ni", "2i", 0.2262, 0.1029, 0.5528], ["Ni", "2i", 0.4427, 0.2146, 0.1138], ["Rh", "2i", 0.3298, 0.6686, 0.3237]], "relaxed_in": "r²SCAN", "starting_structure": "a calculated one from the Alexandria database"}, "ground_state": {"method": "r²SCAN", "program": "dft", "energy_above_hull_meV_per_atom": 87, "magnetic_order": "ferrimagnetic", "kind_of_order_is_decided_in_this_method": false}, "notes_on_the_results": {"notes": ["The plasma frequency is 2.68 eV at 6° from [01−1], 2.56 at 12° from [1−1−1] and 2.25 at 12° from a, with a root mean square of 2.51.", "The resistivity times λ is 11.9 × 10⁻¹⁶ Ω m² at 5° from [01−1], 12.8 at 22° from [1−1−1] and 15.7 at 11° from a, with a harmonic mean of 13.3.", "The mean plasma frequency is 1.83 eV for the majority spin and 1.71 eV for the minority spin, which add in squares. In these sums the two spins have 0.53 and 0.72 states per eV and atom, with root-mean-square velocities of 1.70 and 1.36 × 10⁵ m/s. With one relaxation time, the current's spin polarisation is 7%, in favour of the majority spin.", "The remaining notes are on the crystal's structure and ground state.", "The magnetic order is undecided, since the lowest states are too close to rank with confidence.", "In its magnetic order, a distortion shifts atoms by up to 0.01 Å, which is averaged out in the structure that is given."]}, "run_times": {"this_property": ["r²SCAN single point with band energies, 79 runs (18 atoms, 480 k-points, spin-polarised): from 70 s (bands at 256 k-points) to 6.4 min (bands at 258 k-points) on 16 vCPUs, summing to 4.2 h.", "BoltzTraP2, band interpolation and Boltzmann transport, 3 runs (18 atoms): from 9 s (29 bands, 170 irreducible k-points) to 16 s (30 bands, 1,348 irreducible k-points) on 4 vCPUs (Intel Xeon), summing to 35 s.", "BoltzTraP2, band interpolation and Boltzmann transport, 2 runs (18 atoms, 30 bands): 52 s (4,348 irreducible k-points) and 6.8 min (11,594 irreducible k-points) on 32 vCPUs (AMD EPYC).", "Together these used 72 vCPU-hours."]}}